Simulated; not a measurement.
{"step": "Al(N(CH3)2)(CH3)2* → Al(N(CH3)2)(CH3)* + CH3*", "face": "Al₃Ta(110)", "about": "Part of a network of reactions for the thermal atomic layer deposition of Al3Ta on itself. The slab was cut from the crystal at rev-vdW-DF2's lattice (a = 3.846, c = 8.550 Å), and is 8.1 Å thick, with its lowest 57% of atoms held and Al outermost. In rev-vdW-DF2 it had the lowest surface energy of 23 endings of 9 low-index faces that aren't polar, each in its smallest cell, at chemical potentials midway between those of the film's equilibria with its two neighbouring solids. In rev-vdW-DF2's tests of this slab with Cl, CO and an adatom, a finer k-mesh than the energies' moved an energy of adsorption by up to 0.01 eV (0.7%), a wider cell (where the site was the same) by 0.01 eV (0.6%), and more held layers by 0.04 eV (2.3%), where the percentages are of those energies' mean size.", "method": "Plane-wave PAW DFT in our DFT code. rev-vdW-DF2 made the structures and vibrations, from starts that learned potentials proposed, and r²SCAN+rVV10, optB88-vdW and RPBE are single points on those structures. optB88-vdW is close kin to rev-vdW-DF2, so their agreement shows little, and RPBE has no dispersion, so it binds large fragments too weakly. A star marks what is adsorbed. Each fragment is alone in its cell on a clean face, where a film that grows is crowded and rough. Energies are electronic, with no zero-point energy unless they say so. The slab is Al66Ta18, with its lowest 48 atoms held, in a cell of 1.40 nm² by 25 Å, with a dipole correction. Its k-mesh is 2×2 shifted for structures and 3×3 for energies, which are extrapolated from a Gaussian smearing of 0.2 eV. Each energy had a search for lower electronic states. rev-vdW-DF2's also tested for a magnet, and the other methods have spin only where it found one. Wavenumbers are with the slab held still, so by the reduced mass the stretch of a bond to one of its atoms is too low, by up to about half where that atom is much the lighter. Reactants and products are each at their lowest found, and apart, from runs that aren't among those timed here. Free molecules and solids were relaxed in rev-vdW-DF2 too, in cells and meshes of their own, and each method has one cutoff for them and the slab. Atoms count as bonded within 1.22 times the sum of their covalent radii plus 0.1 Å, and hollows of different stacking aren't told apart.", "search": "The learned potential PET-MAD began 18 scans and 40 guesses with the bonds half made, and refined the lowest, which it also tried at 24 other places. Another learned potential climbed from 32 copies of the lowest tops. DFT tried 4 of the lowest paths, and a lower one may exist. Moves between sites and conformers are taken to be faster than the step. One calculator jumped between all these structures, which is the likely cause of any warning on its trajectory's energy.", "known_errors": ["Against 15 barriers of small molecules on Ru, Rh, Ir and NiAl, derived from measurements (three are those of functionals that match molecular beams, one of them RPBE), the mean absolute error was 0.41 eV (46% of the mean size) in rev-vdW-DF2, 0.50 (55%) in r²SCAN+rVV10, 0.35 (39%) in optB88-vdW and 0.16 (18%) in RPBE. On average rev-vdW-DF2 put the 7 from the gas 0.56 eV (77%) too low, the 5 splittings on the surface 0.29 eV (31%) too low and the 3 recombinations 0.28 eV (22%) too high. In rev-vdW-DF2, 29 differences between them of over 0.2 eV (0.87 on average) were 58% off, and 86% had the right sign. So rev-vdW-DF2 missed our pass mark (0.2 eV and 25%, with differences under 50% off and 85% right in sign). RPBE met it. Trends between faces are barely tested. No measured case had a halogen, a precursor or a large ligand, or was on Mo or a silicide.", "In all 26 whole reactions that were checked against tabulated enthalpies (of metal halides, carbonyls and RuO₄), all four methods put the way from the gaseous precursor to the film too far uphill, by a mean 1.6 to 1.9 eV a molecule (47% to 57% of the mean size). Their spread doesn't show this error, and how it's shared among the steps is unknown.", "A random 162 steps were searched again on PET-MAD alone, about three times as hard and from another seed. In rev-vdW-DF2 its top was over 0.1 eV lower (about 14% of a typical barrier) in 24, and that much higher in 11. Only 10 of the lower ones were converged saddles that lead to the products, and those were at most 0.5 eV lower.", "As a test of the program alone, VASP made r²SCAN+rVV10 single points on the same structures for 1099 steps of smaller fragments without spin. Its barriers differed from our DFT code's by a mean 0.004 eV (0.6% of their mean size), and by at most 0.03."], "outcome": "In DFT a rough band between a minimum of the reactants and one of the products showed no saddle above both, so the top is the highest minimum on it.", "top_above_the_reactants_eV": {"rev-vdW-DF2": -0.04, "r²SCAN+rVV10": 0.01, "optB88-vdW": -0.05, "RPBE": -0.1, "range": "0.11 eV, of values near zero (0.06 eV without RPBE)"}, "top_above_the_free_molecule_eV": {"rev-vdW-DF2": -1.99, "r²SCAN+rVV10": -2.18, "optB88-vdW": -1.99, "RPBE": -0.79, "range": "1.39 eV, 80% of their mean size (0.19 eV without RPBE)", "signs": "agree"}, "reaction_energy_eV": {"rev-vdW-DF2": 0.17, "r²SCAN+rVV10": 0.29, "optB88-vdW": 0.15, "RPBE": -0.06, "range": "0.35 eV, 209% of their mean size (0.14 eV without RPBE)", "signs": "differ, but only by RPBE's"}, "rates": {"about": "By transition-state theory, at kT/h over the highest in free energy of the top and the two sides, with no tunnelling, diffusion or count of equivalent paths. Where two fragments meet, a constant is per site, and is to be multiplied by both coverages. The adsorbate's atoms vibrate harmonically on a rigid slab, with imaginary modes and those under 50 cm⁻¹ raised to that, which understates the entropy of what is loosely bound.", "°C": [200, 300, 400], "forward": {"rev-vdW-DF2_zero_point_change_to_the_top_eV": -0.03, "rev-vdW-DF2_prefactor_over_the_top_at_300_°C_per_s": "1.3e+14", "log10_rate_constant_per_s": {"rev-vdW-DF2": [13.0, 13.1, 13.1], "r²SCAN+rVV10": [12.1, 12.7, 13.1], "optB88-vdW": [13.0, 13.1, 13.1], "RPBE": [13.0, 13.1, 13.1], "range": [0.9, 0.4, 0.0], "range_without_RPBE": [0.9, 0.4, 0.0]}}, "backward": {"rev-vdW-DF2_zero_point_change_to_the_top_eV": 0.02, "rev-vdW-DF2_prefactor_over_the_top_at_300_°C_per_s": "1.9e+12", "log10_rate_constant_per_s": {"rev-vdW-DF2": [12.5, 12.3, 12.2], "r²SCAN+rVV10": [13.0, 13.1, 13.1], "optB88-vdW": [12.4, 12.2, 12.0], "RPBE": [10.1, 10.3, 10.5], "range": [2.9, 2.8, 2.6], "range_without_RPBE": [0.6, 0.9, 1.1]}}, "from_the_gas": {"about": "Of an ideal gas that is trapped at every collision, and then either leaves or takes this step, on 15 sites a nm².", "collisions_per_site_and_s_at_10_Pa": [8000.0, 7300.0, 6700.0], "log10_chance_per_collision": {"rev-vdW-DF2": [0.0, 0.0, 0.0], "r²SCAN+rVV10": [0.0, 0.0, 0.0], "optB88-vdW": [0.0, 0.0, 0.0], "RPBE": [-0.4, -1.2, -1.9], "range": [0.4, 1.2, 1.9], "range_without_RPBE": [0.0, 0.0, 0.0]}}}, "in_rev-vdW-DF2": {"apart": {"Al(N(CH3)2)(CH3)2*": "Al to 2 Al and 1 Ta; C to 1 Al; N to 1 Al", "Al(N(CH3)2)(CH3)*": "Al to 4 Al and 1 Ta; N to 1 Al", "CH3*": "C to 1 Al"}, "along_the_path": {"before": {"eV_against_the_top_on_the_structures_mesh": 0.0, "parting_Al1–C2_Å": 2.81, "bonded": "Al to 4 Al and 1 Ta; C to 1 Al; N to 1 Al"}, "top": {"eV_against_the_top_on_the_structures_mesh": 0.0, "parting_Al1–C2_Å": 2.81, "bonded": "Al to 4 Al and 1 Ta; C to 1 Al; N to 1 Al"}, "after": {"eV_against_the_top_on_the_structures_mesh": 0.0, "parting_Al1–C2_Å": 2.98, "bonded": "Al to 4 Al and 1 Ta; C to 1 Al; N to 1 Al"}}, "at_the_top": {"bonds_to_the_slab_Å": {"Al1–Ta(s)": [2.73], "Al1–Al(s)": [2.85, 2.91, 2.95, 3.03], "C2–Al(s)": [2.06], "N14–Al(s)": [2.02]}, "own_bonds_Å": {"Al1–C6": 1.99, "Al1–N14": 2.0, "C10–N14": 1.48, "N14–C15": 1.48}, "bader_charge_e": "not given, as its basins were doubtful", "work_function_eV": {"clean": 4.01, "with_it": 3.7}, "d_band_centre_of_the_bonded_atoms_when_clean_eV": 0.47, "largest_move_of_a_slab_atom_Å": 0.28, "wavenumbers_cm-1": "58 61 73 89 98 107 156 168 179 198 207 232 246 262 295 322 417 454 482 585 597 615 639 650 883 1020 1072 1092 1137 1180 1191 1203 1373 1383 1393 1394 1401 1411 1417 1433 1438 1454 2883 2893 2903 2912 2937 2954 2961 2967 2981 2985 2986 2992", "structure_Å": "Al1 0.00 0.00 1.48; C2 1.46 2.24 2.33; H3 1.00 3.20 2.60; H4 2.52 2.29 2.62; H5 1.00 1.50 3.02; C6 -1.31 0.35 2.93; H7 -2.26 -0.17 2.74; H8 -0.94 0.02 3.92; H9 -1.55 1.42 3.03; C10 2.51 -1.02 2.72; H11 3.01 -0.25 2.11; H12 3.19 -1.87 2.85; H13 2.30 -0.59 3.72; N14 1.25 -1.44 2.07; C15 0.60 -2.46 2.93; H16 0.43 -2.07 3.95; H17 1.22 -3.37 2.99; H18 -0.38 -2.74 2.51; Ta(s) 0.00 0.07 -1.24; Al(s) 1.44 -2.07 0.16; Al(s) -1.37 2.21 -0.08; Al(s) -1.38 -2.08 -0.09; Al(s) 1.42 2.23 0.28"}}, "notes": ["Another path has a saddle in rev-vdW-DF2, at +0.47 eV from this top.", "No barrier was sought between the gas and its adsorbed state.", "In rev-vdW-DF2, r²SCAN+rVV10, optB88-vdW, RPBE the top lies below the reactants or the products, so the barrier is only the rise to the higher of those."], "run_times": ["a search for a fragment's poses with the learned potential PET-MAD (102 atoms): 1,008 s on 16 vCPUs (AMD EPYC).", "a search for a step's saddles with the learned potential PET-MAD (102 atoms): 803 s on 16 vCPUs (AMD EPYC).", "rev-vdW-DF2 search for a saddle and its ends in our DFT code, with the learned potential PET-MAD choosing the steps, 2 runs (102 atoms): 412 to 791 s each on 16 vCPUs (AMD EPYC).", "rev-vdW-DF2 relaxation of a slab in our DFT code (84 atoms): 35 s on 16 vCPUs (AMD EPYC).", "rev-vdW-DF2 single point on a slab in our DFT code, with a search for lower electronic states, 3 runs (84 to 102 atoms): 18 to 667 s each on 16 vCPUs (AMD EPYC, Intel Xeon).", "r²SCAN+rVV10 single point on a slab in our DFT code, with a search for lower electronic states, 2 runs (84 to 102 atoms): 126 to 161 s each on 16 vCPUs (AMD EPYC).", "optB88-vdW single point on a slab in our DFT code, with a search for lower electronic states, 2 runs (84 to 102 atoms): 29 to 85 s each on 16 vCPUs (AMD EPYC).", "RPBE single point on a slab in our DFT code, with a search for lower electronic states, 2 runs (84 to 102 atoms): 28 to 43 s each on 16 vCPUs (AMD EPYC).", "searches for saddles and their ends with a learned potential, and not DFT (102 atoms): 26 s on one shared H100.", "rev-vdW-DF2 force constants of an adsorbate by finite differences in our DFT code, 3 runs (102 atoms): 508 to 683 s each on 16 vCPUs (AMD EPYC)."]}